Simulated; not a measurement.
{"kind": "the pinning of a ferroelectric domain wall by a point defect", "material": "HfO₂", "phase": "the polar orthorhombic phase (Pca2₁), with its long axis a, its polar and spacer layers of oxygen stacked along b, and its polar axis c. Its non-polar parent is taken as the cubic fluorite", "condition": "on its own relaxed lattice", "wall": "180° wall on (010), with the tetragonal pattern reversed and the polar layers in register, which is locally Pbca", "domains": "B is A under the operation (a,b,−c) about a cation's site of the cubic fluorite. The tetragonal pattern is the oxygen columns' alternating shift along a.", "route": "As the wall moves, the threefold oxygens pass through the cations' plane, into the next tetrahedron along c. A layer that is half switched shears towards the monoclinic phase, and isn't counted as a form of this wall.", "defect": "a vacancy of O, with a charge of +2", "site": "at (0.25, 0.75, 0.25) of the non-polar parent's cell. The oxygen's site has 3 cation neighbours in A and 3 in B", "method": "Plane-wave PAW DFT at 0 K, with no applied field and no zero-point energy, in our DFT code, whose builds are named with the runs below. The main method is r²SCAN+rVV10, on whose forces the structures were relaxed. The periodic cell has 336 sites and two walls, and is 35 Å long. Its vectors are held at the clean cell's, midway through a step. The defect repeats every 10.5 Å along the wall, one to 106 Å², and every energy is for that area. A uniform background balances its charge, with no correction. Its images make a charged sheet, whose field can attract a wall that is more polarisable than a domain. One wall was put at 4 places, 5.0 Å apart. At each, the defect began on its own site, wherever the switching had carried that, and its diffusion wasn't searched. Deep in a domain the defect lies 12.5 Å or more from either wall. Each time DFT relaxed it, the learned potential PET-MAD then relaxed 11 shaken copies, and DFT tried the lowest other forms that it found, and those from the wall's other places, if any. PET-MAD also relaxed up to 22 starts each time with one nearby oxygen moved by about 1 Å. DFT tried up to three low forms from those, and any like forms from the other places, short of a hop, which lowered none of the structures. Switching carries the defect along, and a wall that leaves it behind wasn't calculated. A wall's stated distance leaves out any slide or lean of under a fifth of a step. At its lowest place, the host's moves and any empty site count from a clean cell whose wall lies only about there, which can shift them by 0.1 Å or more. A climbing elastic band joins each place to the next. It began on the clean wall's path, and on another too where PET-MAD found a lower one from other orders of the moving rows. The values in r²SCAN, PBEsol, LDA and HSE06 are single points on the main method's structures, stretched to each one's own lattice, which tend to agree better than separate relaxations would. Our DFT code's energies are on a shifted 2×2×1 k-mesh, at a cutoff of 540 eV (510 in HSE06). Its search for lower electronic states was on for each of those points, which were closed shells, without spin.", "numerical_checks": "For 55 cases in AlN, GaN and ZnO, a cell of 1.5 or 2 times the area, with longer columns, changed 54 bindings by 0.012 eV on average (7% of their mean size, and 0.15 eV at most, though some under 0.04 eV rose by half or more), and one by 0.22 eV, or 46% (GaN's N vacancy with a charge of +3, which took another form in the wider cell). But the barrier through the defect, less the clean wall's, fell in 46 of the 47 that have one, on average by about 100% of its mean size, and in nine enough to change its sign. For three defects in PbTiO₃, at 2.25 times the area, those two changes were 27% and 87%. For six at HfO₂'s Pbca wall, at twice the area, they were 7% and 104%, and for a charged vacancy the second changed sign. At another of HfO₂'s (010) walls three bindings fell by 8 to 38%, most for a charged vacancy that had held the wall partway through a step. So barriers, and such bindings, hold only for the cell that is named. Other walls of fluorites, and the niobates, hadn't been compared so. In 16 cases VASP's bindings on the same structures differed by 4% on average. Three times as many shaken copies changed none of 15 defects in AlN, HfO₂ and PbTiO₃ by over 1 meV, but shakes can miss a lower form altogether. Only fluorites can have had such starts, and the method says if they did. ", "series": ["The 180° wall on (010), with the tetragonal pattern reversed and the polar layers in register, which is locally Pbca, moving so that the threefold oxygens pass through the cations' plane, into the next tetrahedron along c, in HfO₂, on its own relaxed lattice, with a defect at (0.25, 0.75, 0.25) of the non-polar parent's cell, in a supercell of 336 sites, changing the defect", "The 180° wall on (010), with the tetragonal pattern reversed and the polar layers in register, which is locally Pbca, moving so that the threefold oxygens pass through the cations' plane, into the next tetrahedron along c, in HfO₂, with a vacancy of O, with a charge of +2, at (0.25, 0.75, 0.25) of the non-polar parent's cell, changing the cell's width", "The 180° wall on (010), with the tetragonal pattern reversed and the polar layers in register, which is locally Pbca, moving so that the threefold oxygens pass through the cations' plane, into the next tetrahedron along c, with a vacancy of O, with a charge of +2, at (0.25, 0.75, 0.25) of the non-polar parent's cell, in a supercell of 336 sites, changing the crystal"], "lab_check": "No measured wall energy, barrier or binding energy was found for HfO₂ or ZrO₂, so these values are unchecked. Of the first twelve 180° walls calculated in Hf₀.₅Zr₀.₅O₂, the main method's lowest is the one that is locally Pbca, which is the one that has been imaged (PMC8814215). That is a weak test, since earlier calculations agree. A preprint's line scans find more La at two of HfO₂'s walls than in the domains (arXiv:2603.15041), and our mark, set beforehand, was that La paired with a vacancy binds by over 0.05 eV at more than half of the walls. It does so at four of the six that were calculated, one of them by only 0.07 eV, and the other two give no binding, since the vacancy hops. That too is weak, as it tests only a sign, and our rule for telling a hop was settled after those runs.", "frame": "The wall lies in the xy plane, with the domain A above it and B below, and a step moves it upwards, so that B grows. From the non-polar parent, A's cations are shifted against its anions towards +x, and B's towards −x, and at a 90° wall both towards +z as well. A row is a line of atoms along x.", "meanings": "The binding energy is how far the lowest of the wall's places lies below the defect deep in the domain that it prefers. It's about zero or negative for a defect that repels the wall. It's counted from the named site, and another may be far lower even in a domain. The highest climb is the largest rise from any place to a later one as the wall passes, where steps beyond those calculated are taken to have the clean barrier.", "binding_energy_eV": {"r²SCAN+rVV10": -0.002, "r²SCAN": -0.002, "PBEsol": -0.002, "LDA": -0.002, "HSE06": -0.003}, "energy_deep_in_B_less_that_deep_in_A_eV": {"r²SCAN+rVV10": 0.0, "r²SCAN": -0.001, "PBEsol": -0.001, "LDA": 0.0, "HSE06": -0.002}, "clean_wall's_barrier_eV": {"r²SCAN+rVV10": 1.57, "r²SCAN": 1.609, "PBEsol": 1.488, "LDA": 1.542, "HSE06": 1.72}, "barrier_of_the_step_through_the_defect_upwards_and_downwards_eV": {"r²SCAN+rVV10": [1.582, 1.493], "r²SCAN": [1.585, 1.502], "PBEsol": [1.471, 1.382], "LDA": [1.549, 1.453], "HSE06": [1.678, 1.6]}, "highest_climb_to_pass_the_defect_upwards_and_downwards_eV": {"r²SCAN+rVV10": [1.911, 1.911], "r²SCAN": [1.95, 1.951], "PBEsol": [1.812, 1.813], "LDA": [1.871, 1.871], "HSE06": [2.062, 2.064]}, "agreement": "Every method puts the defect's binding energy to the wall within 0.02 of zero. The methods agree on the sign of the barrier of the step through the defect, as the mean of its two directions, less the clean wall's, and span 60% of the largest value. The methods agree on the sign of the highest climb to pass the defect, in the harder direction, less the clean wall's barrier, and span 6% of the largest value.", "as_the_wall_passes": {"states": ["defect deep in A", "wall 7.5 Å below the defect", "top of band 1", "wall 2.5 Å below the defect", "top of band 2", "wall 2.5 Å above the defect", "top of band 3", "wall 7.5 Å above the defect", "defect deep in B"], "energies_eV": {"r²SCAN+rVV10": [0.0, 0.002, 1.682, 0.049, 1.631, 0.138, 1.911, 0.022, 0.0], "r²SCAN": [0.0, 0.001, 1.72, 0.049, 1.634, 0.132, 1.95, 0.022, -0.001], "PBEsol": [0.0, 0.001, 1.595, 0.042, 1.513, 0.13, 1.812, 0.02, -0.001], "LDA": [0.0, 0.002, 1.653, 0.042, 1.591, 0.138, 1.871, 0.019, 0.0], "HSE06": [0.0, 0.001, 1.824, 0.053, 1.73, 0.131, 2.062, 0.021, -0.002]}}, "in_r²SCAN+rVV10": {"clean_wall_energy_mJ_per_m2": -39, "single_domain": {"lattice_Å": {"a": 5.231, "b": 5.018, "c": 5.043}, "change_of_polarisation_as_the_wall_passes_by_Berry_phases_µC_per_cm2": 136.1}, "deep_in_A": {"a vacancy of O": {"distances_of_the_nearest_counter_ions_from_the_empty_site_Å": [2.29, 2.34, 2.36, 3.26]}, "furthest_move_of_a_host_atom": "O, by 0.34 Å"}, "deep_in_B": {"a vacancy of O": {"distances_of_the_nearest_counter_ions_from_the_empty_site_Å": [2.29, 2.34, 2.36, 3.25]}, "furthest_move_of_a_host_atom": "O, by 0.34 Å"}, "at_the_lowest_of_the_wall's_places": {"a vacancy of O": {"distances_of_the_nearest_counter_ions_from_the_empty_site_Å": [2.29, 2.34, 2.36, 3.26]}, "furthest_move_of_a_host_atom": "O, by 0.35 Å"}}, "from_the_last_filled_level_to_the_first_empty_one_on_the_k-mesh_deep_in_A_deep_in_B_and_at_the_lowest_place_eV": {"about": "The charged sheet bends the bands across this cell, which can narrow these by 1 eV or more, and in a squat cell its images can widen them. So they're neither the crystal's gap nor a lone defect's level.", "r²SCAN+rVV10": [3.61, 3.6, 3.61], "HSE06": [4.66, 4.65, 4.66], "with_the_walls_and_no_defect": {"r²SCAN+rVV10": 4.97, "HSE06": 6.1}}, "structure_in_r²SCAN+rVV10": {"about": "The atoms within 3.9 Å of the defect at the lowest of the wall's places, in Å from it.", "atoms": ["O 0.554 -0.711 2.001", "Hf -0.802 0.960 -1.920", "Hf 2.003 0.586 1.067", "Hf -0.784 -1.963 1.045", "O 0.049 2.366 -0.641", "O -2.321 -1.133 -0.091", "O 0.046 -2.561 -0.677", "O 0.525 -0.616 -2.533", "O 0.586 1.849 1.930", "O 2.510 -1.174 -0.005", "O -2.503 1.403 -0.740", "O 2.558 1.387 -0.697", "O -1.946 -0.591 2.344", "Hf 1.854 -2.082 -1.698", "Hf -3.205 0.517 0.978", "O -1.953 2.050 1.920", "O -2.010 -0.511 -2.728", "Hf -0.702 0.839 3.305", "Hf -0.689 3.448 0.974", "O 0.556 1.991 -3.127"]}, "run_times": ["r²SCAN+rVV10 relaxation of the unit cell in our DFT code, with starts or steps proposed by the learned potential PET-MAD, and its Berry phases (12 atoms): 73 s on 8 vCPUs (AMD EPYC).", "r²SCAN+rVV10 relaxations and elastic bands of a clean wall in our DFT code, with starts or steps proposed by the learned potential PET-MAD (84 atoms): 2,595 s on 8 vCPUs (AMD EPYC).", "r²SCAN+rVV10 single points in our DFT code, with a search for lower electronic states (84 atoms): 558 s on 8 vCPUs (AMD EPYC).", "r²SCAN+rVV10 relaxations and elastic bands of the clean wall in the defect's cell, in our DFT code, with starts or steps proposed by the learned potential PET-MAD (336 atoms): 10,434 s on 32 vCPUs (AMD EPYC).", "r²SCAN+rVV10 relaxations of the defect with the wall at one place, in our DFT code, with starts or steps proposed by the learned potential PET-MAD, 6 runs (335 atoms): 763 to 1,147 s each on 32 vCPUs (AMD EPYC).", "r²SCAN+rVV10 relaxations in our DFT code, where the defect's forms at the wall's places differed, from each other's: 4 s on 32 vCPUs (AMD EPYC).", "a search by the learned potential PET-MAD for forms of the defect with one anion moved far, and r²SCAN+rVV10 relaxations in our DFT code of any low ones, 6 runs: 365 to 659 s each on 32 vCPUs (AMD EPYC, Intel Xeon).", "r²SCAN+rVV10 elastic bands of one step of the wall, in our DFT code, with starts or steps proposed by the learned potential PET-MAD, 3 runs (335 atoms): 4,839 to 6,305 s each on 32 vCPUs (AMD EPYC).", "r²SCAN+rVV10 single points in our DFT code, with a search for lower electronic states, 2 runs (335 to 336 atoms): 2,809 to 5,634 s each on 32 vCPUs (AMD EPYC).", "r²SCAN relaxation of the unit cell in our DFT code, with starts or steps proposed by the learned potential PET-MAD, and its Berry phases (12 atoms): 61 s on 8 vCPUs (AMD EPYC).", "r²SCAN single points in our DFT code, with a search for lower electronic states, 2 runs (335 to 336 atoms): 3,114 to 5,908 s each on 32 vCPUs (AMD EPYC).", "PBEsol relaxation of the unit cell in our DFT code, with starts or steps proposed by the learned potential PET-MAD, and its Berry phases (12 atoms): 63 s on 8 vCPUs (AMD EPYC).", "PBEsol single points in our DFT code, with a search for lower electronic states, 2 runs (335 to 336 atoms): 504 to 1,349 s each on 32 vCPUs (AMD EPYC).", "LDA relaxation of the unit cell in our DFT code, with starts or steps proposed by the learned potential PET-MAD, and its Berry phases (12 atoms): 55 s on 8 vCPUs (AMD EPYC).", "LDA single points in our DFT code, with a search for lower electronic states, 2 runs (335 to 336 atoms): 631 to 1,257 s each on 32 vCPUs (AMD EPYC).", "HSE06 relaxation of the unit cell in our DFT code, with starts or steps proposed by the learned potential PET-MAD (12 atoms): 63 s on 8 vCPUs (AMD EPYC).", "HSE06 single points in our DFT code, with a search for lower electronic states, 2 runs (335 to 336 atoms): 404 to 709 s each on one H200."]}